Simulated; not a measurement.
{"formula": "Sr8Cu3In4N5", "space_group": "Immm", "property": "relaxed structure and formation energy", "method": {"name": "r²SCAN", "program": "dft", "known_error": "On compounds other than oxides and halides in our tests, it missed measured formation enthalpies by 0.06 eV per atom and volumes by 1.6% on average. Its competing phases and elements may have used any of our builds. Put on one zero, their energies agreed within 0.13 meV per atom in nine of ten, but about one magnetic run in fifty ended in another state."}, "notes": ["A learned potential took the relaxation's first steps, and DFT finished it. No distortion of lower symmetry was looked for, except any that an order of spins or orbitals brings, so the crystal may be unstable against one.", "The hull is built from a list of measured and predicted phases of these elements, in the same method. Most of those were relaxed by a learned potential and then loosely by DFT, which in a few left the potential's cell as it was.", "In our tests the cohesive energies of 22 transition metals missed by 0.4 eV per atom on average, and a compound carries its elements' errors in proportion.", "The states at the Fermi level are averaged over about 0.1 eV.", "A label such as Sr1 counts that element's sites, in the structure's order.", "The formation energy is relative to fcc Sr (ferromagnetic in r²SCAN, unlike the real metal; the moments lower that metal by about 8 meV per Sr atom), fcc Cu, tetragonal In and N₂ molecules.", "Our list of phases has no other structure of this formula, so none was compared."], "structure": {"cell": {"a": 3.819, "b": 12.393, "c": 18.948}, "sites": [["Sr", "8l", 0, 0.3482, 0.4019], ["Sr", "8l", 0, 0.352, 0.2109], ["Cu", "2a", 0, 0, 0], ["Cu", "4i", 0, 0, 0.1924], ["In", "4g", 0, 0.35, 0], ["In", "4i", 0, 0, 0.4177], ["N", "2b", 0, 0.5, 0.5], ["N", "8l", 0, 0.1506, 0.1944]], "relaxed_in": "r²SCAN", "before_relaxation": {"source": "a measured one from the Crystallography Open Database", "space_group": "Immm", "cell": {"a": 3.816, "b": 12.437, "c": 18.902}, "sites": [["Sr", "8l", 0, 0.3474, 0.4018], ["Sr", "8l", 0, 0.352, 0.2107], ["Cu", "2a", 0, 0, 0], ["Cu", "4i", 0, 0, 0.1924], ["In", "4g", 0, 0.351, 0], ["In", "4i", 0, 0, 0.4174], ["N", "2b", 0, 0.5, 0.5], ["N", "8l", 0, 0.152, 0.1943]]}}, "values": {"formation_energy_eV_per_atom": -0.627, "energy_above_hull_meV_per_atom": 0, "cohesive_energy_eV_per_atom": 3.61, "band_gap_eV": 0.0, "states_at_fermi_level_per_eV_per_atom": 0.15, "unenhanced_sommerfeld_coefficient_mJ_per_K2_per_mol_of_atoms": 0.35, "density_g_per_cm3": 5.26, "volume_Å3_per_atom": 22.42, "magnetic_order": "none", "dimensions_of_bonding": 3, "is_polar": false, "nearest_neighbours_Å": {"Cu–N": 1.87, "Sr–N": 2.52, "In–In": 3.09}, "neighbours": {"Sr1": "3 N at 2.64 Å, 4 Cu (2 at 3.22 and 2 at 3.26 Å), 7 Sr at 3.62 to 3.82 Å and 2 In at 3.62 Å", "Sr2": "3 N (1 at 2.52 and 2 at 2.62 Å), 2 Cu at 3.22 Å, 8 Sr at 3.50 to 3.82 Å and 3 In (2 at 3.60 and 1 at 4.00 Å)", "Cu1 and Cu2": "2 N at 1.87 to 1.91 Å (178 to 180° apart) and 8 Sr at 3.22 to 3.26 Å", "In1": "4 In at 3.09 Å and 6 Sr (4 at 3.62 and 2 at 4.00 Å) [3 more In at 3.72 to 3.82 Å]", "In2": "5 In (4 at 3.09 and 1 at 3.12 Å) and 4 Sr at 3.60 Å", "N1": "2 Cu at 1.91 Å (180° apart) and 4 Sr at 2.64 Å [NCu₂Sr₄ octahedron]", "N2": "1 Cu at 1.87 Å and 5 Sr (1 at 2.52, 2 at 2.62 and 2 at 2.64 Å) [NCuSr₅ octahedron, angles 86 to 95°]"}, "shortest_distances_of_other_pairs_Å": {"Cu–Cu": 3.65}, "lowest_mixture_of_other_formulas": [{"formula": "Sr6Cu3N5", "space_group": "P4_2mc", "share_of_atoms": 0.7, "formation_energy_eV_per_atom": -0.617, "structure_is_from": "the Materials Project"}, {"formula": "SrIn2", "space_group": "P6_3/mmc", "share_of_atoms": 0.3, "formation_energy_eV_per_atom": -0.621, "structure_is_from": "the Materials Project"}], "energy_above_that_mixture_meV_per_atom": -8}, "measured": ["Measured at an unlisted temperature: a = 3.816 Å, b = 12.437 Å and c = 18.902 Å (Yamane et al., Journal of Solid State Chemistry 170, 265, 2003; COD 1532385). The relaxed volume is the same. In the measured cell, the relaxed fractional coordinates put every atom within 0.02 Å of its measured place.", "Measured: density 5.26 g/cm³ (orthorhombic, single crystal, calculated from X-ray cell).", "Measured: volume 22.43 Å³/atom (diffraction)."], "notes_on_the_results": {"notes": ["Through its 3 N, Sr1 shares an edge with 1 Sr, and corners with 9 Sr (Sr–N–Sr 89 to 180°). Through its 3 N, Sr2 shares edges with 3 Sr, and corners with 6 Sr (Sr–N–Sr 94 to 179°). That count leaves out Cu and In.", "The relaxed crystal is itself among the listed phases, one from the Materials Project, and the Materials Project or the COD lists a sample in its space group.", "No moments survive from a start with parallel spins.", "Its electrons could fill whole bands, but these overlap the next by at least 1.12 eV."]}, "run_times": {"relaxation_and_ground_state": ["r²SCAN single point, 2 runs (20 atoms): 17 s (24 k-points, spin-polarised) and 19 s (81 k-points, light settings) on 4 vCPUs (AMD EPYC).", "r²SCAN single point, 2 runs (20 atoms): 12 s (81 k-points, spin-polarised, light settings) and 13 s (216 k-points) on 16 vCPUs (AMD EPYC).", "r²SCAN relaxation, 2 runs (20 atoms): 18 s (80 k-points, 6 steps) and 24 s (216 k-points, 5 steps) on 16 vCPUs (AMD EPYC).", "r²SCAN single point with band energies (20 atoms, 144 k-points, bands at 117 k-points): 77 s on 16 vCPUs (Intel Xeon).", "Together these used 41 vCPU-minutes."]}}